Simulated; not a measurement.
{"step": "CO* → C* + O*", "face": "CoSi₂(110)", "about": "Part of a network of reactions for the thermal atomic layer deposition of CoSi2 on itself. The slab was cut from the crystal at rev-vdW-DF2's lattice (a = 5.349 Å), and is 7.6 Å thick, with its lowest 60% of atoms held and Co and Si outermost. In rev-vdW-DF2 its surface energy is 16% above that of the lowest face that was tried, (111), at chemical potentials midway between those of the film's equilibria with its two neighbouring solids. In rev-vdW-DF2's tests of this slab with Cl, CO and an adatom, a finer k-mesh than the energies' moved an energy of adsorption by up to 0.03 eV (1.8%), a wider cell (where the site was the same) by 0.02 eV (1.3%), and more held layers by 0.03 eV (1.8%), where the percentages are of those energies' mean size.", "method": "Plane-wave PAW DFT in our DFT code. rev-vdW-DF2 made the structures and vibrations, from starts that learned potentials proposed, and r²SCAN+rVV10, optB88-vdW and RPBE are single points on those structures. optB88-vdW is close kin to rev-vdW-DF2, so their agreement shows little, and RPBE has no dispersion, so it binds large fragments too weakly. A star marks what is adsorbed. Each fragment is alone in its cell on a clean face, where a film that grows is crowded and rough. Energies are electronic, with no zero-point energy unless they say so. The slab is Co30Si60, with its lowest 54 atoms held, in a cell of 1.21 nm² by 22.5 Å, with a dipole correction. Its k-mesh is 2×2 shifted for structures and 3×3 shifted for energies, which are extrapolated from a Gaussian smearing of 0.2 eV. Each energy had a search for lower electronic states. rev-vdW-DF2's also tested for a magnet, and the other methods have spin only where it found one. Wavenumbers are with the slab held still, so by the reduced mass the stretch of a bond to one of its atoms is too low, by up to about half where that atom is much the lighter. Reactants and products are each at their lowest found, and apart, from runs that aren't among those timed here. Free molecules and solids were relaxed in rev-vdW-DF2 too, in cells and meshes of their own, and each method has one cutoff for them and the slab. Atoms count as bonded within 1.22 times the sum of their covalent radii plus 0.1 Å, and hollows of different stacking aren't told apart.", "search": "The learned potential PET-MAD began 18 scans and 40 guesses with the bonds half made, and refined the lowest, which it also tried at 24 other places. Another learned potential climbed from 32 copies of the lowest tops. DFT tried 3 of the lowest paths, and a lower one may exist. Moves between sites and conformers are taken to be faster than the step. One calculator jumped between all these structures, which is the likely cause of any warning on its trajectory's energy.", "known_errors": ["Against 15 barriers of small molecules on Ru, Rh, Ir and NiAl, derived from measurements (three are those of functionals that match molecular beams, one of them RPBE), the mean absolute error was 0.41 eV (46% of the mean size) in rev-vdW-DF2, 0.50 (55%) in r²SCAN+rVV10, 0.35 (39%) in optB88-vdW and 0.16 (18%) in RPBE. On average rev-vdW-DF2 put the 7 from the gas 0.56 eV (77%) too low, the 5 splittings on the surface 0.29 eV (31%) too low and the 3 recombinations 0.28 eV (22%) too high. In rev-vdW-DF2, 29 differences between them of over 0.2 eV (0.87 on average) were 58% off, and 86% had the right sign. So rev-vdW-DF2 missed our pass mark (0.2 eV and 25%, with differences under 50% off and 85% right in sign). RPBE met it. Trends between faces are barely tested. No measured case had a halogen, a precursor or a large ligand, or was on Mo or a silicide.", "A random 162 steps were searched again on PET-MAD alone, about three times as hard and from another seed. In rev-vdW-DF2 its top was over 0.1 eV lower (about 14% of a typical barrier) in 24, and that much higher in 11. Only 10 of the lower ones were converged saddles that lead to the products, and those were at most 0.5 eV lower.", "As a test of the program alone, VASP made r²SCAN+rVV10 single points on the same structures for 1099 steps of smaller fragments without spin. Its barriers differed from our DFT code's by a mean 0.004 eV (0.6% of their mean size), and by at most 0.03."], "outcome": "The top is a saddle that was converged on DFT's forces, with a negative curvature along its mode. DFT relaxations from its two sides gave the structures before and after it. Those could stop at 0.05 eV/Å, so either may be a shelf and no true minimum.", "top_above_the_reactants_eV": {"rev-vdW-DF2": 2.06, "r²SCAN+rVV10": 2.14, "optB88-vdW": 2.07, "RPBE": 2.39, "range": "0.33 eV, 15% of their mean size (0.08 eV without RPBE)"}, "top_above_the_free_molecule_eV": {"rev-vdW-DF2": 0.35, "r²SCAN+rVV10": 0.3, "optB88-vdW": 0.36, "RPBE": 1.0, "range": "0.70 eV, 139% of their mean size (0.06 eV without RPBE)", "signs": "agree"}, "reaction_energy_eV": {"rev-vdW-DF2": -0.12, "r²SCAN+rVV10": -0.36, "optB88-vdW": -0.15, "RPBE": 0.16, "range": "0.52 eV, 263% of their mean size (0.24 eV without RPBE)", "signs": "differ, but only by RPBE's"}, "rates": {"about": "By transition-state theory, at kT/h over the highest in free energy of the top and the two sides, with no tunnelling, diffusion or count of equivalent paths. Where two fragments meet, a constant is per site, and is to be multiplied by both coverages. The adsorbate's atoms vibrate harmonically on a rigid slab, with imaginary modes and those under 50 cm⁻¹ raised to that, which understates the entropy of what is loosely bound.", "°C": [200, 300, 400], "forward": {"rev-vdW-DF2_zero_point_change_to_the_top_eV": -0.07, "rev-vdW-DF2_prefactor_over_the_top_at_300_°C_per_s": "5.3e+11", "log10_rate_constant_per_s": {"rev-vdW-DF2": [-9.5, -5.8, -3.2], "r²SCAN+rVV10": [-10.3, -6.5, -3.8], "optB88-vdW": [-9.5, -5.8, -3.2], "RPBE": [-13.0, -8.7, -5.6], "range": [3.5, 2.9, 2.4], "range_without_RPBE": [0.8, 0.7, 0.6]}}, "backward": {"rev-vdW-DF2_zero_point_change_to_the_top_eV": -0.05, "rev-vdW-DF2_prefactor_over_the_top_at_300_°C_per_s": "1.0e+13", "log10_rate_constant_per_s": {"rev-vdW-DF2": [-9.8, -5.7, -2.9], "r²SCAN+rVV10": [-13.1, -8.5, -5.3], "optB88-vdW": [-10.1, -6.0, -3.1], "RPBE": [-10.2, -6.1, -3.2], "range": [3.3, 2.8, 2.4], "range_without_RPBE": [3.3, 2.8, 2.4]}}, "from_the_gas": {"about": "Of an ideal gas that is trapped at every collision, and then either leaves or takes this step, on 15 sites a nm².", "collisions_per_site_and_s_at_10_Pa": [15000.0, 14000.0, 13000.0], "log10_chance_per_collision": {"rev-vdW-DF2": [-7.7, -7.0, -6.5], "r²SCAN+rVV10": [-7.2, -6.6, -6.1], "optB88-vdW": [-7.8, -7.1, -6.6], "RPBE": [-14.7, -12.8, -11.4], "range": [7.5, 6.2, 5.3], "range_without_RPBE": [0.6, 0.5, 0.5]}}}, "in_rev-vdW-DF2": {"apart": {"CO*": "C to 1 Co", "C*": "C to 2 Co and 2 Si", "O*": "O to 2 Si"}, "along_the_path": {"before": {"eV_against_the_top_on_the_structures_mesh": -0.86, "parting_C1–O2_Å": 1.27, "bonded": "C to 1 Co and 2 Si; O to 1 Si"}, "top": {"eV_against_the_top_on_the_structures_mesh": 0.0, "parting_C1–O2_Å": 1.78, "bonded": "C to 1 Co and 2 Si; O to 2 Si"}, "after": {"eV_against_the_top_on_the_structures_mesh": -0.99, "parting_C1–O2_Å": 3.2, "bonded": "C to 1 Co and 1 Si; O to 2 Si"}}, "at_the_top": {"bonds_to_the_slab_Å": {"C1–Co(s)": [1.75], "C1–Si(s)": [1.95, 2.34], "O2–Si(s)": [1.78, 1.84]}, "own_bonds_Å": {"C1–O2": 1.78}, "bader_charge_e": -2.08, "bader_charges_e": {"C1": -0.73, "O2": -1.35}, "work_function_eV": {"clean": 5.09, "with_it": 5.23}, "d_band_centre_of_the_bonded_atoms_when_clean_eV": -1.17, "largest_move_of_a_slab_atom_Å": 0.3, "wavenumbers_cm-1": "436i 287 334 471 492 621", "structure_Å": "C1 0.00 0.00 1.05; O2 -1.51 0.95 1.07; Co(s) 1.25 0.64 0.01; Si(s) -0.59 1.97 -0.06; Si(s) 0.37 -1.70 0.18; Si(s) -3.03 0.88 0.05"}}, "notes": ["No barrier was sought between the gas and its adsorbed state."], "run_times": ["a search for a fragment's poses with the learned potential PET-MAD (92 atoms): 319 s on 16 vCPUs (Intel Xeon).", "a search for a step's saddles with the learned potential PET-MAD (92 atoms): 737 s on 16 vCPUs (AMD EPYC).", "rev-vdW-DF2 search for a saddle and its ends in our DFT code, with the learned potential PET-MAD choosing the steps, 2 runs (92 atoms): 477 to 2,223 s each on 16 vCPUs (AMD EPYC, Intel Xeon).", "rev-vdW-DF2 relaxation of a slab in our DFT code (90 atoms): 25 s on 16 vCPUs (AMD EPYC).", "rev-vdW-DF2 single point on a slab in our DFT code, with a search for lower electronic states, 3 runs (90 to 92 atoms): 28 to 470 s each on 16 vCPUs (AMD EPYC, Intel Xeon).", "r²SCAN+rVV10 single point on a slab in our DFT code, with a search for lower electronic states, 2 runs (90 to 92 atoms): 234 to 542 s each on 16 vCPUs (Intel Xeon).", "optB88-vdW single point on a slab in our DFT code, with a search for lower electronic states, 2 runs (90 to 92 atoms): 46 to 136 s each on 16 vCPUs (Intel Xeon).", "RPBE single point on a slab in our DFT code, with a search for lower electronic states, 2 runs (90 to 92 atoms): 50 to 55 s each on 16 vCPUs (AMD EPYC, Intel Xeon).", "searches for saddles and their ends with a learned potential, and not DFT (92 atoms): 24 s on one shared H100.", "rev-vdW-DF2 force constants of an adsorbate by finite differences in our DFT code (92 atoms): 303 s on 16 vCPUs (AMD EPYC)."]}